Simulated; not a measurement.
{"formula": "C16H8Br4I3S12", "space_group": "P-1", "property": "optical response and colour of a metal", "method": {"name": "r²SCAN+rVV10", "program": "dft", "known_error": "In our tests on 21 metals, its reflectance near 633 nm missed the measured one by 4 percentage points in the median, but by 19 to 28 in copper, TiN and AuAl₂, and in an earlier test by 38 in VN."}, "notes": ["The spectrum is that of independent particles, without local fields or spin–orbit coupling. The free electrons' damping isn't calculated, but taken as 0.1 eV. The transitions between bands are smeared by 0.1 eV, and their lifetimes, which would smooth peaks and dips, are left out.", "A reflectance is a flat surface's at normal incidence, and the colour is that of its mirror reflection in daylight. They and ε are means over polarisations. The film is free-standing and has that mean ε, and the sunlight is AM1.5G. The sphere is far smaller than the wavelength, and a value for a range is a mean over photon energy. The dip is the lowest clear local minimum from 390 to 750 nm, and its place is only rough.", "The lowest plasmon is taken as the first energy at which ε₁ rises through zero with an ε₂ under 2, or under 5 if that zero is sharp. The strongest peak of energy loss can lie far higher."], "values": {"unscreened_plasma_energy_of_free_electrons_eV": 0.74, "least_unscreened_plasma_energy_over_polarisations_eV": 0.05, "polarisation_of_plasmon_and_onset": "in the direction in which the crystal conducts best", "lowest_plasmon_eV": 0.48, "interband_onset_eV": 1.12, "width_of_clear_window_above_plasmon_eV": 0.64, "reflectance_percent": {"450 nm": 17, "550 nm": 22, "633 nm": 17, "650 nm": 16}, "permittivity_at_633_nm": {"ε1": 5.9, "ε2": 0.28}, "dip_in_reflectance": {"wavelength_nm": 440, "reflectance_percent": 17}, "interband_ε2": {"0.5 eV": 1.0, "0.75 eV": 1.2, "1 eV": 1.4, "1.25 eV": 1.7, "1.5 eV": 0.27, "2 eV": 0.25, "3 eV": 2.5, "5 eV": 2.7}, "colour_CIELAB": {"L*": 53, "a*": -10, "b*": 4, "C*": 11}, "sunlight_absorbed_by_an_opaque_piece_percent": 82, "daylight_through_a_10_nm_film_percent": 77, "width_of_hyperbolic_range_eV": 0.12, "absorption_of_a_small_sphere_in_water_um2_per_um3": {"400 to 700 nm": 5.3, "700 to 1350 nm": 2.0}, "mean_interband_ε2_from_800_to_2500_nm": 1.4}, "structure": {"cell": {"a": 6.713, "b": 7.363, "c": 16.051, "alpha": 95.29, "beta": 99.5, "gamma": 102.72}, "sites": [["C", "2i", 0.0815, 0.4999, 0.121], ["C", "2i", 0.0867, 0.5522, 0.3079], ["C", "2i", 0.1176, 0.6063, 0.8562], ["C", "2i", 0.267, 0.0958, 0.3388], ["C", "2i", 0.2727, 0.5454, 0.2856], ["C", "2i", 0.3632, 0.6939, 0.4436], ["C", "2i", 0.451, 0.0908, 0.3171], ["C", "2i", 0.4631, 0.7716, 0.5244], ["H", "2i", 0.0922, 0.4436, 0.0569], ["H", "2i", 0.0918, 0.6505, 0.1239], ["H", "2i", 0.1229, 0.7555, 0.8579], ["H", "2i", 0.2526, 0.5895, 0.9005], ["S", "2i", 0.0945, 0.6498, 0.4121], ["S", "2i", 0.1617, 0.5166, 0.7535], ["S", "2i", 0.2672, 0.1819, 0.4435], ["S", "2i", 0.3127, 0.4623, 0.1864], ["S", "2i", 0.3285, 0.8311, 0.6028], ["S", "2i", 0.4949, 0.6361, 0.3644], ["I", "1a", 0, 0, 0], ["I", "2i", 0.3733, 0.2332, 0.9589], ["Br", "2i", 0.0089, 0.0093, 0.2668], ["Br", "2i", 0.4873, 0.9945, 0.2102]], "relaxed_in": "r²SCAN+rVV10", "starting_structure": "a measured one from the Crystallography Open Database"}, "ground_state": {"method": "r²SCAN+rVV10", "program": "dft", "energy_above_hull_meV_per_atom": 249, "magnetic_order": "none"}, "notes_on_the_results": {"notes": ["The free electrons' plasma energy is 0.74 eV (1.2 at 49° from a, 0.4 at 36° from b and 0.1 perpendicular to the ab plane). The plasmon is given for light polarised in the direction in which the crystal conducts best. With the transitions between bands, the lowest plasmon lies at 0.48 eV, where that polarisation's ε₁ rises through zero and ε₂, with the free electrons' part, is 1.3.", "Up to 8 eV, the mean ε₂ of the transitions between bands has 6 peaks, of which the lowest in energy and the most prominent are 2.0 at 0.6 eV, 4.2 at 1.1 eV, 6.0 at 3.2 eV and 3.2 at 4.8 eV. For light polarised in the direction in which the crystal conducts best, the ε₂ of the transitions between bands first reaches 1 at 1.12 eV. It stays under 1 from the plasmon up to 1.12 eV, which is a clear window of 0.64 eV.", "At 633 nm, by axis, ε is 3.9 + 0.07i at 24° from b, 5.4 + 0.13i at 30° from c and 8.3 + 0.65i at 27° from a. Depending on the polarisation, the reflectance runs from 11 to 24%, a contrast of 13 points.", "Between 0.5 and 5 eV, a small sphere of it in water absorbs with its most prominent peak at 3.37 eV, where its cross-section for each volume is 34 μm² per μm³ and ε is −2.2 + 3.4i for the polarisation that absorbs most. The sphere's plasmon needs ε₁ near −3.5 and a small ε₂.", "From 0.3 eV, the lowest energy that is looked at, to 0.42 eV the crystal is hyperbolic: ε₁ is negative for one polarisation and positive for another, and in both larger in size than ε₂. The loss matters least at 0.30 eV, where ε is −8.7 + 5.0i at 48° from b and 9.0 + 0.85i at 21° from c. Its upper end is set by the negative ε₁, and just beyond it ε is −1.7 + 1.8i at 42° from b.", "The remaining notes are on the crystal's structure and ground state.", "The ground state's Fermi level lies about 0.2 eV below a gap of about 1.0 eV, with 1 hole between them for every 43 atoms."]}, "run_times": {"this_property": ["r²SCAN+rVV10 single point with independent-particle optics (43 atoms, 84 k-points, 333 bands, k·p interpolation between the k-points): 3.9 min on 16 vCPUs (Intel Xeon)."]}}